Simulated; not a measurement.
{"formula": "GdRu2SiC", "space_group": "Cmcm", "property": "optical response and colour of a metal", "method": {"name": "r²SCAN", "program": "dft", "known_error": "In our tests on 21 metals, its reflectance near 633 nm missed the measured one by 4 percentage points in the median, but by 19 to 28 in copper, TiN and AuAl₂, and in an earlier test by 38 in VN."}, "notes": ["The spectrum is that of independent particles, without local fields or spin–orbit coupling. The free electrons' damping isn't calculated, but taken as 0.1 eV. The transitions between bands are smeared by 0.1 eV, and their lifetimes, which would smooth peaks and dips, are left out.", "A reflectance is a flat surface's at normal incidence, and the colour is that of its mirror reflection in daylight. They and ε are means over polarisations. The film is free-standing and has that mean ε, and the sunlight is AM1.5G. The sphere is far smaller than the wavelength, and a value for a range is a mean over photon energy.", "These are the figures of the magnetic order that is given, and can change much with that order. The plasma energy and colour can be far off if the moments are false. r²SCAN misplaces the f levels of Gd, so the transitions from or to them are unreliable.", "The lowest plasmon is taken as the first energy at which ε₁ rises through zero with an ε₂ under 2, or under 5 if that zero is sharp. The strongest peak of energy loss can lie far higher. Over 8 eV ε₁ often grazes zero, so the plasmon can be many eV wide, and another zero could have counted. Its energy hasn't been tested against measurement.", "The remaining notes are on the crystal's structure and ground state.", "r²SCAN can choose the wrong magnetic order in a metal."], "structure": {"cell": {"a": 3.835, "b": 11.052, "c": 7.133}, "sites": [["Gd", "4c", 0, 0.4509, 0.25], ["Ru", "8f", 0, 0.1642, 0.0574], ["Si", "4c", 0, 0.7297, 0.25], ["C", "4a", 0, 0, 0]], "relaxed_in": "r²SCAN", "starting_structure": "a measured one from the Crystallography Open Database"}, "values": {"unscreened_plasma_energy_of_free_electrons_eV": 3.19, "least_unscreened_plasma_energy_over_polarisations_eV": 2.6, "polarisation_of_plasmon_and_onset": "along c", "lowest_plasmon_eV": 18.59, "interband_onset_eV": null, "reflectance_percent": {"450 nm": 47, "550 nm": 48, "633 nm": 50, "650 nm": 50}, "permittivity_at_633_nm": {"ε1": 3.2, "ε2": 19}, "interband_ε2": {"0.5 eV": 64, "0.75 eV": 35, "1 eV": 26, "1.25 eV": 23, "1.5 eV": 20, "2 eV": 19, "3 eV": 15, "5 eV": 9.0}, "colour_CIELAB": {"L*": 75, "a*": 1, "b*": 1, "C*": 2}, "sunlight_absorbed_by_an_opaque_piece_percent": 47, "daylight_through_a_10_nm_film_percent": 26, "width_of_hyperbolic_range_eV": 0.0, "absorption_of_a_small_sphere_in_water_um2_per_um3": {"400 to 700 nm": 14, "700 to 1350 nm": 6.5}, "mean_interband_ε2_from_800_to_2500_nm": 30}, "ground_state": {"method": "r²SCAN", "program": "dft", "energy_above_hull_meV_per_atom": 0, "magnetic_order": "antiferromagnetic"}, "notes_on_the_results": {"notes": ["The free electrons' plasma energy is 3.19 eV (3.1 along a, 2.6 along b and 3.8 along c). The plasmon is given for light polarised along c, where the crystal conducts best. That polarisation's ε₁ first rises through zero at 1.36 eV, but with an ε₂ of 11 that is too damped to count as a plasmon. The lowest zero that is sharp, or has little loss, is the plasmon at 18.59 eV.", "For light polarised along c, the ε₂ of the transitions between bands is already over 1 at 0.3 eV, the lowest energy that is looked at, so no onset is given. A clear window, in which it stays under 1 just above the plasmon, is looked for only where the plasmon lies under 5 eV.", "At 633 nm, by axis, ε is 4.9 + 18i along a, 0.88 + 25i along b and 4.0 + 15i along c. Depending on the polarisation, it reflects 49% along a, 57% along b and 45% along c, a contrast of 12 points.", "The absorption of a small sphere of it in water has no strong, clear peak between 0.5 and 5 eV, but rises to 51 μm² per μm³ by 5 eV. The sphere's plasmon needs ε₁ near −3.5 and a small ε₂.", "From 2.88 eV to 8 eV, the highest that is looked at, ε₁ is negative for one polarisation and positive for another, and that is the widest of several such stretches. But to count as hyperbolic it has to be larger in size than ε₂ in both, and no such range is 0.05 eV wide. Within that stretch it comes nearest at 4.16 eV, where ε is 2.7 + 8.8i along a, −3.2 + 11i along b and 2.5 + 9.3i along c."]}, "run_times": {"this_property": ["r²SCAN single point with independent-particle optics (20 atoms, 400 k-points, 180 empty bands, spin-polarised): 3.3 h on 16 vCPUs (AMD EPYC)."]}}